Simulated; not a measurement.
{"formula": "Tl6SI4", "space_group": "P4/mnc", "property": "relaxed structure and ground state", "method": {"name": "PBE", "program": "VASP 6.6.1", "in_general": "The crystal is relaxed with density functional theory in VASP, a plane-wave PAW code, using PBE, a GGA functional, with spin. DFT starts from a learned potential's guess (PET-MAD or PET-OMat) where that lies near the starting structure, and from the starting structure too where the guess goes far. A few collinear magnetic orders are tried wherever a moment survives, and the relaxation keeps the starting symmetry unless such an order lowers it. All this is at 0 K, for perfectly ordered crystals, without zero-point energy, spin–orbit coupling, a Hubbard U or long-range dispersion forces. VASP gives the energies, forces and stresses, and our own optimiser moves the atoms and the cell, with the stress corrected for the finite cutoff.", "caveats": ["Spin–orbit coupling, which is left out, may narrow this gap. In our tests on 202 insulators with thallium, pooled over methods from PBE and r²SCAN to hybrids and G₀W₀, it took 0.15 eV off the gap in the median, and up to 1.0."]}, "structure": {"cell": {"a": 9.563, "c": 9.949}, "sites": [["Tl", "4e", 0, 0, 0.2935], ["Tl", "8h", 0.0896, 0.3008, 0], ["S", "2a", 0, 0, 0], ["I", "8g", 0.1754, 0.6754, 0.25]], "relaxed_in": "PBE", "starting_structure": "a measured one from the Crystallography Open Database", "before_relaxation": {"space_group": "P4/mnc", "cell": {"a": 9.176, "c": 9.588}, "sites": [["Tl", "4e", 0, 0, 0.2984], ["Tl", "8h", 0.1076, 0.3101, 0], ["S", "2a", 0, 0, 0], ["I", "8g", 0.1623, 0.6623, 0.25]]}}, "values": {"volume_Å3_per_atom": 41.36, "density_g_per_cm3": 6.45, "formation_energy_eV_per_atom": -0.593, "band_gap_eV": 1.83, "least_direct_gap_eV": 1.83, "magnetic_order": "none"}, "measured": ["Measured at an unlisted temperature: a = 9.176 Å and c = 9.588 Å (Nguyen et al., Chemistry of Materials, 2013; COD 4001792). The relaxed volume is 12.7% larger. In the measured cell, the relaxed fractional coordinates put every atom within 0.19 Å of its measured place."], "notes_on_the_results": {"notes": ["Relaxed Tl₆SI₄: space group P4/mnc, 22 atoms in the primitive cell, 41.36 Å³ per atom, 6.45 g/cm³", "Neighbours: Tl1 has 1 S at 2.92 Å and 4 I at 3.55 Å. Tl2 has 1 S at 3.00 Å and 4 I at 3.56 Å. S has 6 Tl (2 at 2.92 and 4 at 3.00 Å). I has 6 Tl (2 at 3.55 and 4 at 3.56 Å).", "Formation energy: −0.593 eV per atom, from hcp Tl (space group P6_3/mmc), orthorhombic S₈ (space group Fddd) and solid I₂ (space group Cmce).", "Magnetism: no moments survive from a start with parallel spins.", "Band gap (PBE): 1.83 eV, direct, at Γ. Spin–orbit coupling, which is left out, may narrow this gap. In our tests on 202 insulators with thallium, pooled over methods from PBE and r²SCAN to hybrids and G₀W₀, it took 0.15 eV off the gap in the median, and up to 1.0."]}, "run_times": {"this_calculation": ["VASP, PBE single point (22 atoms, 8 k-points, spin-polarised, light settings): 2.4 min on 32 vCPUs (AMD EPYC).", "The learned potential PET-OMat, finite-difference Hessian to precondition DFT's relaxation, 2 runs (22 atoms): 11 to 12 s each on 4 vCPUs (AMD EPYC).", "VASP, PBE relaxation, 2 runs (22 atoms): 7.7 min (8 k-points, 5 steps) and 8.7 min (36 k-points, 3 steps) on 32 vCPUs (AMD EPYC).", "VASP, PBE single point with band energies (22 atoms, 3×3×3 k-mesh, bands at 33 k-points): 9.6 min on 32 vCPUs (Intel Xeon).", "Together these used 15 vCPU-hours."]}}